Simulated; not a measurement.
{"reaction": "Hf(NHtBu)(NMe2)3 → Hf(NH2)(NMe2)3 + Me2C=CH2", "what": "Loss of an alkene from NHtBu in (tert-butylamido)tris(dimethylamido)hafnium, in the gas", "ligands": {"NHtBu": "tert-butylamido", "NMe2": "dimethylamido", "NH2": "amido"}, "about": "Each species is calculated as one uncharged molecule in vacuum, in its lowest form found, whatever its form in a real solid, liquid or vapour. Molecules are chosen to fill series, and some have never been made.", "series": ["Loss of an alkene from NHtBu in M(NHtBu)(NMe2)3, in the gas", "Loss of an alkene from X in Hf(NMe2)3X, in the gas", "Loss of an alkene from NHtBu in Hf(NHtBu)Z3, in the gas"], "method": {"program": "The DFT code, in Gaussian basis sets, with all electrons and scalar relativity (X2C).", "structures": "Shapes, conformers and spins were searched with the learned potential OrbMol-v2. The lowest few of each spin were then relaxed in PBE0-D3(BJ), which also gave the harmonic vibrations. That used x2c-TZVPPall on C and H, and the energies' basis on other atoms.", "energies": "Single points on those structures, each with a search for lower electronic states, in x2c-TZVPPall (quadruple zeta from K on) with added diffuse functions, and with no counterpoise correction. Open shells are unrestricted, and so is a singlet where that lowers it. Each species has the spin that is lowest in ωB97M-V, which is the main method. ωB97M(2) is a double hybrid.", "CCSD(T)": "On restricted Hartree–Fock orbitals, in x2c-TZVPPall, plus MP2's change on going to x2c-QZVPPall with added diffuse functions. Hf to Hg instead have cc-pwCVTZ-PP and cc-pwCVQZ-PP, with core potentials. The valence is correlated, with any shells just under it, and the rest is frozen. It isn't extrapolated to a complete basis.", "thermal_terms": "An ideal gas at 1 bar, of rigid rotors with PBE0-D3(BJ)'s unscaled harmonic vibrations. The entropy of modes under about 100 cm⁻¹ is damped by Grimme's formula. Only one conformer counts, so entropies and free energies of floppy molecules are rough. All the methods share these terms, and the spin–orbit shift.", "charges_and_bond_orders": "Intrinsic charges and spin populations come from the DFT code's own form of intrinsic atomic orbitals, and bond orders are Wiberg–Mayer indices in similar orbitals.", "spin_orbit_coupling": "Its shift is that of self-consistent two-component PBE0, in a triple-zeta basis with spin–orbit core potentials on heavy atoms. A light degenerate radical has its first-order lowering instead, and a free F, Cl or Br atom has its hydride's shift plus that lowering (an atom's from the DFT code's built-in PBE atom)."}, "check_against_measurements": "This kind of step is unchecked, as the check had no such case. On 16 measured enthalpies of reductive elimination (of H2, CH4, SiH4 or a halogen, mostly from groups 13 and 14), ωB97M-V is off by a mean of 11 kJ/mol (3.7%), and passes the marks that were set beforehand.", "check_of_the_search": "Of 139 random reactions that were searched again, with 2.5 times the effort and other random starts, 0 of 263 species and 2 of 32 saddles came out over 4 kJ/mol lower. The largest fall in a barrier was 41 kJ/mol (13%). The reaction enthalpies moved by a mean of 0.1 kJ/mol (0.04%). That leaves out 1 whose repeat hadn't ended.", "products_less_reactants": {"enthalpy_at_298_K_kJ_per_mol": {"ωB97M-V": 69.7, "PBE0-D3(BJ)": 75.3, "r²SCAN-D4": 67.7, "ωB97M(2)": 74.5, "CCSD(T)": 71.1}, "agreement": "The 5 values agree on its sign. They span 8 kJ/mol, or 11% of ωB97M-V's.", "its_parts_kJ_per_mol": {"ωB97M-V electronic energy": 80.3, "spin–orbit shift": 0.1, "PBE0-D3(BJ) zero-point energy": -13.9, "heating to 298 K": 3.3}, "PBE0-D3(BJ)_entropy_at_298_K_J_per_mol_K": 202, "ωB97M-V_Gibbs_energy_at_1_bar_kJ_per_mol": {"298 K": 9, "500 K": -34, "700 K": -77}, "D3(BJ)_dispersion's_part_of_PBE0's_value_kJ_per_mol": 23.4}, "barrier": {"path": "One step, in the reactant's spin, in which a hydrogen moves from the alkyl group's second carbon to the ligand's donor atom, whose bond to that group breaks. No other mechanism was searched, and one may be faster.", "search": "It's the lowest found in 48 tries with the learned potential OrbMol-v2, refined in PBE0-D3(BJ). Only the potential's own saddle, which lies close by, was followed downhill to both sides.", "check_against_measurements": "This kind of step is unchecked, as the check had no such case. A check on 9 measured activation energies (of β-hydride elimination from alkyls of B, Al and Ga, and of the decay of SiH4, Si2H6 and GeH4) missed its marks, as only 5 gave a saddle in PBE0. With ωB97M-V added for such saddles, 9 of the same cases give one, and ωB97M-V is off by a mean of 10 kJ/mol (6.3%), and most on Si2H6, whose saddle lies under its products. Its changes between like molecules are 83% off, and too few are clear for a verdict.", "from_the_separate_reactants_to_the_saddle_without_tunnelling": {"enthalpy_at_298_K_kJ_per_mol": {"ωB97M-V": 290.1, "PBE0-D3(BJ)": 280.1, "r²SCAN-D4": 277.9, "ωB97M(2)": 292.7, "CCSD(T)": 292.2}, "agreement": "The 5 values agree on its sign. They span 15 kJ/mol, or 5% of ωB97M-V's.", "its_parts_kJ_per_mol": {"ωB97M-V electronic energy": 305.3, "spin–orbit shift": 0.1, "PBE0-D3(BJ) zero-point energy": -15.2, "heating to 298 K": -0.1}, "PBE0-D3(BJ)_entropy_at_298_K_J_per_mol_K": -2, "ωB97M-V_Gibbs_energy_at_1_bar_kJ_per_mol": {"298 K": 291, "500 K": 291, "700 K": 292}, "D3(BJ)_dispersion's_part_of_PBE0's_value_kJ_per_mol": -4.1}, "saddle_in_PBE0-D3(BJ)": {"imaginary_wavenumber_cm⁻¹": 718, "breaking": [{"bond": "C–H", "length_Å": 1.76, "order": 0.25}, {"bond": "N–C", "length_Å": 1.577, "order": 0.82}], "forming": [{"bond": "N–H", "length_Å": 1.116, "order": 0.61}], "moving_hydrogen's_intrinsic_charge_e": 0.29, "centre's_intrinsic_charge_e": 1.4, "atoms_Å": "Hf 0.000 0.000 0.000; C 0.777 0.525 3.060; C 0.212 1.884 2.682; C 1.287 2.957 2.753; C -1.096 2.165 3.359; N -0.265 1.790 1.181; H 1.650 0.247 2.459; H 0.015 -0.255 2.967; H 1.082 0.538 4.107; H 1.647 3.036 3.780; H 0.871 3.930 2.479; H 2.147 2.749 2.107; H -1.274 1.560 4.248; H -1.235 3.224 3.589; H -1.282 1.852 1.637; H -0.132 2.696 0.741; C -2.282 -1.254 1.689; N -1.317 -1.388 0.624; C -1.434 -2.628 -0.101; H -2.202 -0.280 2.185; H -2.145 -2.029 2.456; H -3.309 -1.347 1.310; H -2.437 -2.754 -0.533; H -0.719 -2.666 -0.932; H -1.238 -3.499 0.540; C -1.938 0.633 -2.230; N -0.540 0.531 -1.874; C 0.317 0.770 -3.009; H -2.208 -0.082 -3.019; H -2.188 1.638 -2.597; H -2.579 0.429 -1.368; H 1.368 0.670 -2.733; H 0.119 0.056 -3.821; H 0.170 1.778 -3.422; C 2.463 -1.978 0.043; N 1.901 -0.663 -0.110; C 2.903 0.355 -0.317; H 3.036 -2.281 -0.845; H 3.145 -2.029 0.904; H 1.676 -2.718 0.203; H 2.443 1.347 -0.417; H 3.608 0.416 0.523; H 3.488 0.178 -1.231"}}, "rates": {"method": "Transition-state theory for this one path, with no tunnelling or recrossing. It's capped where the step or its reverse would outrun the collisions of hard spheres 5 Å across. It's the forward rate alone, in the high-pressure limit, so a small molecule at a reactor's pressure can be far slower, and a surface far faster. The rates aren't checked against measurements, and an error of 10 kJ/mol changes one 8-fold at 300 °C. The methods share their entropies, whose error can be tenfold too, and isn't in the spread.", "200 °C": {"log10_of_the_rate_per_s": {"ωB97M-V": -19.2, "PBE0-D3(BJ)": -18.0, "r²SCAN-D4": -17.8, "ωB97M(2)": -19.4, "CCSD(T)": -19.4}, "spread_across_methods_in_powers_of_ten": 1.6, "in_ωB97M-V": {"set_by": "the saddle", "ΔH_kJ_per_mol": 290, "log10_of_the_prefactor_of_exp(−ΔH/RT)_per_s": 12.9}}, "300 °C": {"log10_of_the_rate_per_s": {"ωB97M-V": -13.5, "PBE0-D3(BJ)": -12.6, "r²SCAN-D4": -12.4, "ωB97M(2)": -13.7, "CCSD(T)": -13.7}, "spread_across_methods_in_powers_of_ten": 1.4, "in_ωB97M-V": {"set_by": "the saddle", "ΔH_kJ_per_mol": 290, "log10_of_the_prefactor_of_exp(−ΔH/RT)_per_s": 12.9}}, "400 °C": {"log10_of_the_rate_per_s": {"ωB97M-V": -9.5, "PBE0-D3(BJ)": -8.7, "r²SCAN-D4": -8.6, "ωB97M(2)": -9.7, "CCSD(T)": -9.7}, "spread_across_methods_in_powers_of_ten": 1.2, "in_ωB97M-V": {"set_by": "the saddle", "ΔH_kJ_per_mol": 290, "log10_of_the_prefactor_of_exp(−ΔH/RT)_per_s": 13.0}}}, "species": [{"species": "Hf(NHtBu)(NMe2)3", "name": "(tert-butylamido)tris(dimethylamido)hafnium", "formula": "C10H28HfN4", "spin": "singlet", "starts_relaxed": {"by the learned potential": 40, "by DFT, until clearly higher": 2}, "in_PBE0-D3(BJ)": {"bonds_to_the_centre": [{"ligand": "NHtBu", "count": 1, "distances_Å": {"Hf–N": 2.039}, "bond_order": 1.0, "relaxed_force_constant_N_per_m": 292, "ligand's_intrinsic_charge_e": -0.34}, {"ligand": "NMe2", "count": 1, "distances_Å": {"Hf–N": 2.048}, "bond_order": 0.9, "relaxed_force_constant_N_per_m": 288, "ligand's_intrinsic_charge_e": -0.37}, {"ligand": "NMe2", "count": 2, "distances_Å": {"Hf–N": 2.032}, "bond_order": 0.97, "relaxed_force_constant_N_per_m": 295, "ligand's_intrinsic_charge_e": -0.33}], "angles_degrees": {"N–Hf–N": [106, 108, 109, 110, 111, 113]}, "centre's_charge_e": {"intrinsic": 1.37, "Bader": 2.45}, "dipole_moment_D": 0.28, "highest_filled_level_eV": -5.72, "orbital_gap_eV": 5.4, "zero_point_energy_kJ_per_mol": 1000.3, "entropy_at_298_K_J_per_mol_K": 672, "strongest_harmonic_infrared_bands_[cm⁻¹,km/mol]": [[988, 339], [1256, 166], [2960, 433], [2966, 299], [2998, 196]], "atoms_Å": "Hf 0.000 0.000 0.000; C 1.334 2.976 2.812; C 0.088 2.216 2.360; C -1.134 3.128 2.471; C -0.111 0.995 3.249; N 0.260 1.766 0.986; H 1.506 3.846 2.174; H 2.213 2.332 2.750; H 1.234 3.328 3.842; H -1.281 3.481 3.495; H -2.031 2.591 2.156; H -1.019 4.002 1.825; H 0.749 0.323 3.177; H -0.224 1.287 4.294; H -1.007 0.446 2.950; H 0.495 2.558 0.395; C -1.461 -2.061 1.763; N -1.585 -1.086 0.710; C -2.938 -1.002 0.223; H -0.426 -2.134 2.108; H -1.770 -3.063 1.429; H -2.082 -1.808 2.636; H -3.640 -0.695 1.013; H -3.021 -0.277 -0.591; H -3.294 -1.969 -0.166; C -1.336 1.384 -2.297; N -0.267 0.478 -1.957; C 0.451 0.019 -3.117; H -2.099 0.908 -2.933; H -0.966 2.268 -2.836; H -1.844 1.750 -1.397; H 1.257 -0.659 -2.827; H -0.205 -0.519 -3.818; H 0.902 0.853 -3.673; C 1.603 -2.481 -0.281; N 1.670 -1.131 0.225; C 2.936 -0.839 0.842; H 2.357 -2.668 -1.059; H 1.759 -3.227 0.513; H 0.621 -2.687 -0.724; H 2.950 0.187 1.214; H 3.141 -1.510 1.690; H 3.770 -0.953 0.135"}}, {"species": "Hf(NH2)(NMe2)3", "name": "amidotris(dimethylamido)hafnium", "formula": "C6H20HfN4", "spin": "singlet", "starts_relaxed": {"by the learned potential": 32, "by DFT, until clearly higher": 2}, "in_PBE0-D3(BJ)": {"bonds_to_the_centre": [{"ligand": "NH2", "count": 1, "distances_Å": {"Hf–N": 2.049}, "bond_order": 0.98, "relaxed_force_constant_N_per_m": 287, "ligand's_intrinsic_charge_e": -0.39}, {"ligand": "NMe2", "count": 3, "distances_Å": {"Hf–N": 2.031}, "bond_order": 0.95, "relaxed_force_constant_N_per_m": 286, "ligand's_intrinsic_charge_e": -0.34}], "angles_degrees": {"N–Hf–N": [108, 109, 110, 112]}, "centre's_charge_e": {"intrinsic": 1.39, "Bader": 2.46}, "dipole_moment_D": 0.41, "highest_filled_level_eV": -5.83, "orbital_gap_eV": 5.49, "zero_point_energy_kJ_per_mol": 703.1, "entropy_at_298_K_J_per_mol_K": 585, "strongest_harmonic_infrared_bands_[cm⁻¹,km/mol]": [[419, 145], [988, 359], [1293, 157], [2964, 642], [2998, 302]], "atoms_Å": "Hf 0.000 0.000 0.000; N 1.596 -1.255 -0.277; H 1.578 -2.192 -0.654; H 2.544 -1.059 0.012; C -2.109 -2.021 -0.441; N -1.691 -1.010 0.498; C -2.550 -0.932 1.648; H -2.094 -3.030 -0.002; H -1.449 -2.041 -1.318; H -3.126 -1.839 -0.816; H -3.585 -0.688 1.366; H -2.584 -1.882 2.201; H -2.204 -0.157 2.335; C 0.799 0.767 2.734; N 0.468 1.335 1.448; C 0.536 2.772 1.443; H 1.817 1.033 3.052; H 0.109 1.103 3.522; H 0.748 -0.328 2.705; H 0.283 3.161 0.456; H 1.543 3.132 1.701; H -0.160 3.214 2.170; C 0.637 1.436 -2.643; N -0.386 1.043 -1.706; C -1.700 1.427 -2.157; H 0.470 0.995 -3.638; H 0.671 2.527 -2.775; H 1.623 1.110 -2.305; H -1.789 2.518 -2.267; H -1.941 0.984 -3.135; H -2.464 1.102 -1.447"}}, {"species": "Me2C=CH2", "name": "isobutene", "formula": "C4H8", "smiles": "C=C(C)C", "spin": "singlet"}], "run_times": ["search over shapes, conformers and spins, with the learned potential OrbMol-v2, 3 runs (12 to 43 atoms): 18 to 536 s each on 4 vCPUs (AMD EPYC, Intel Xeon).", "PBE0-D3(BJ) relaxations and vibrations, in the DFT code, 2 runs (31 to 43 atoms): 446 to 1,109 s each on 16 vCPUs (AMD EPYC).", "single points in four functionals, with PBE0's charges and bond orders, in the DFT code, 3 runs (31 to 43 atoms): 144 to 466 s each on 16 vCPUs (AMD EPYC).", "PBE0-D3(BJ) relaxations and vibrations, in the DFT code (12 atoms): 16 s on 4 vCPUs (AMD EPYC).", "single points in four functionals, with PBE0's charges and bond orders, in the DFT code (12 atoms): 53 s on 4 vCPUs (AMD EPYC).", "PBE0 single points without and with spin–orbit coupling, in the DFT code, 3 runs (31 to 43 atoms): 11 to 55 s each on 16 vCPUs (AMD EPYC).", "CCSD(T) in a triple-zeta basis, and MP2 in a quadruple-zeta one, in the DFT code, 3 runs (31 to 43 atoms): 63 to 211 s each on one H200.", "PBE0 single points without and with spin–orbit coupling, in the DFT code (12 atoms): 4 s on 4 vCPUs (AMD EPYC).", "CCSD(T) in a triple-zeta basis, and MP2 in a quadruple-zeta one, in the DFT code (12 atoms): 16 s on 8 vCPUs (AMD EPYC).", "search for the saddle point, with the learned potential OrbMol-v2 (43 atoms): 2,965 s on 4 vCPUs (AMD EPYC).", "PBE0-D3(BJ) saddle search and vibrations, in the DFT code (43 atoms): 1,284 s on 16 vCPUs (AMD EPYC)."]}